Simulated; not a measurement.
{"formula": "ScWN3", "space_group": "R3c", "property": "elastic stiffness", "method": {"name": "r²SCAN, from the stresses under strains of about 1% with the atoms relaxed, at 0 K", "program": "dft", "known_error": "In our tests of r²SCAN on semiconductors and insulators without moments, the bulk modulus was typically 6% from the measured one (167 crystals), and the shear modulus 4%, mostly too high (57)."}, "notes": ["The constants are the independent ones, in Voigt's notation, with x along a and y in the plane of a and b.", "The values leave out spin–orbit coupling.", "The remaining notes are on the crystal's structure and ground state.", "The gap in r²SCAN is typically 20 to 30% too narrow, by our tests.", "With spin–orbit coupling a gap in r²SCAN is usually too narrow, so it needn't be nearer the real one than the gap without."], "values": {"bulk_modulus_GPa": null, "shear_modulus_GPa": null, "young_modulus_GPa": null, "poisson_ratio": null, "elastically_stable": false, "elastic_constants_GPa": {"C11": 394, "C12": 186, "C13": 114, "C33": 261, "C44": 9.6, "C14": 50.7}, "density_g_per_cm3": 7.78}, "structure": {"cell": {"a": 5.318, "c": 14.16}, "sites": [["Sc", "6a", 0, 0, 0], ["W", "6a", 0, 0, 0.2207], ["N", "18b", 0.0545, 0.3402, 0.2782]], "relaxed_in": "r²SCAN", "starting_structure": "a calculated one from the Alexandria database"}, "ground_state": {"method": "r²SCAN", "program": "dft", "energy_above_hull_meV_per_atom": 49, "magnetic_order": "none"}, "notes_on_the_results": {"notes": ["The crystal is mechanically unstable, and has no moduli: a strain in the proportions ε₁ = −0.2, ε₂ = 0.2, ε₄ = 1 lowers its energy."]}, "run_times": {"this_property": ["r²SCAN relaxation in a fixed cell for the elastic constants, 4 runs (10 atoms, 196 k-points, 6 steps): 15 to 16 s each on 16 vCPUs (AMD EPYC), summing to 61 s.", "r²SCAN relaxation in a fixed cell for the elastic constants (10 atoms, 196 k-points, 2 steps): 12 s on 4 vCPUs (AMD EPYC).", "Together these used 17 vCPU-minutes."]}}